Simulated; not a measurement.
{"formula": "WPd6Au", "space_group": "P4/mmm", "property": "optical response and colour of a metal", "method": {"name": "r²SCAN", "program": "dft", "known_error": "In our tests on 21 metals, its reflectance near 633 nm missed the measured one by 4 percentage points in the median, but by 19 to 28 in copper, TiN and AuAl₂, and in an earlier test by 38 in VN."}, "notes": ["The spectrum is that of independent particles, without local fields or spin–orbit coupling. The free electrons' damping isn't calculated, but taken as 0.1 eV. The transitions between bands are smeared by 0.1 eV, and their lifetimes, which would smooth peaks and dips, are left out.", "A reflectance is a flat surface's at normal incidence, and the colour is that of its mirror reflection in daylight. They and ε are means over polarisations. The film is free-standing and has that mean ε, and the sunlight is AM1.5G. The sphere is far smaller than the wavelength, and a value for a range is a mean over photon energy.", "The lowest plasmon is taken as the first energy at which ε₁ rises through zero with an ε₂ under 2, or under 5 if that zero is sharp. The strongest peak of energy loss can lie far higher. Over 8 eV ε₁ often grazes zero, so the plasmon can be many eV wide, and another zero could have counted. Its energy hasn't been tested against measurement."], "structure": {"cell": {"a": 3.933, "c": 7.862}, "sites": [["W", "1a", 0, 0, 0], ["Pd", "1c", 0.5, 0.5, 0], ["Pd", "1d", 0.5, 0.5, 0.5], ["Pd", "4i", 0, 0.5, 0.2357], ["Au", "1b", 0, 0, 0.5]], "relaxed_in": "r²SCAN", "starting_structure": "a calculated one from the Open Quantum Materials Database"}, "values": {"unscreened_plasma_energy_of_free_electrons_eV": 3.35, "least_unscreened_plasma_energy_over_polarisations_eV": 1.89, "polarisation_of_plasmon_and_onset": "across c", "lowest_plasmon_eV": 21.88, "interband_onset_eV": null, "reflectance_percent": {"450 nm": 65, "550 nm": 66, "633 nm": 69, "650 nm": 69}, "permittivity_at_633_nm": {"ε1": -11, "ε2": 40}, "interband_ε2": {"0.5 eV": 59, "0.75 eV": 49, "1 eV": 50, "1.25 eV": 51, "1.5 eV": 62, "2 eV": 38, "3 eV": 20, "5 eV": 6.2}, "plasmonic_quality_−ε1/ε2_at_633_nm": 0.27, "colour_CIELAB": {"L*": 85, "a*": 1, "b*": 2, "C*": 2}, "sunlight_absorbed_by_an_opaque_piece_percent": 33, "daylight_through_a_10_nm_film_percent": 12, "width_of_hyperbolic_range_eV": 0.0, "absorption_of_a_small_sphere_in_water_um2_per_um3": {"400 to 700 nm": 9.4, "700 to 1350 nm": 2.2}, "mean_interband_ε2_from_800_to_2500_nm": 53}, "ground_state": {"method": "r²SCAN", "program": "dft", "energy_above_hull_meV_per_atom": 0, "magnetic_order": "none"}, "notes_on_the_results": {"notes": ["The free electrons' plasma energy is 3.35 eV (3.9 across c and 1.9 along c). The plasmon is given for light polarised across c, where the crystal conducts best. That polarisation's ε₁ first rises through zero at 0.42 eV, but with an ε₂ of 77 that is too damped to count as a plasmon. The lowest zero that is sharp, or has little loss, is the plasmon at 21.88 eV.", "Up to 8 eV, the mean ε₂ of the transitions between bands has local peaks of 59 at 0.5 eV and 63 at 1.5 eV. For light polarised across c, the ε₂ of the transitions between bands is already over 1 at 0.3 eV, the lowest energy that is looked at, so no onset is given. A clear window, in which it stays under 1 just above the plasmon, is looked for only where the plasmon lies under 5 eV.", "At 633 nm, depending on the polarisation, it reflects 68% across c and 71% along c, a contrast of 3 points.", "The absorption of a small sphere of it in water has no strong, clear peak between 0.5 and 5 eV, but rises to 84 μm² per μm³ by 5 eV. The sphere's plasmon needs ε₁ near −3.5 and a small ε₂.", "From 1.55 eV to 1.76 eV, ε₁ is negative for one polarisation and positive for another, and that is the widest of several such stretches. But to count as hyperbolic it has to be larger in size than ε₂ in both, and no such range is 0.05 eV wide. Within that stretch it comes nearest at 1.66 eV, where ε is −9.6 + 52i across c and 12 + 68i along c."]}, "run_times": {"this_property": ["r²SCAN single point with independent-particle optics (8 atoms, 486 k-points, 145 bands, k·p interpolation between the k-points): 1.9 min on 4 vCPUs (AMD EPYC)."]}}